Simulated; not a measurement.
{"series": "Loss of Me-amd from Al(Me-amd)Z2 as a radical, in the gas", "what_changes": "the ligand Z, which stays", "about": "These values are gathered from the members' own records, and the series may have further members that aren't given here. A pair of members is compared in the methods that have both. The methods disagree on it if two put it in opposite orders, each by more than any stated margin, and it's otherwise too close to tell if one is within that margin. Signs are counted likewise. A percentage is null where the mean size is within the margin. Agreement between methods doesn't show that they're right.", "quantities": [{"quantity": "the reaction's enthalpy at 298 K, in kJ/mol", "methods_and_checks": ["Single points, in Gaussian bases, on PBE0-D3(BJ) structures, with shared vibrational and spin–orbit terms. CCSD(T) is in a triple-zeta basis, with MP2's correction to quadruple zeta. A member may never have been made. The check that follows covers only the members that are marked as within it. On 36 measured main-group bond enthalpies (nearly all to H, halogens or alkyls, and none of them to Ga or In), ωB97M-V is off by a mean of 10 kJ/mol (3.1%), and passes the marks that were set beforehand."], "members": [{"member": "AlMe2(Me-amd) (Z = Me)", "note": "The DFT code warned of Me-amd in CCSD(T) (reference not lowest), so that method's value is less sure.", "ωB97M-V": 505.5, "PBE0-D3(BJ)": 480.0, "r²SCAN-D4": 473.3, "ωB97M(2)": 505.2, "CCSD(T)": 501.6}, {"member": "AlCl2(Me-amd) (Z = Cl)", "note": "The DFT code warned of Me-amd in CCSD(T) (reference not lowest), so that method's value is less sure.", "ωB97M-V": 521.0, "PBE0-D3(BJ)": 498.4, "r²SCAN-D4": 489.0, "ωB97M(2)": 520.6, "CCSD(T)": 518.5}, {"member": "Al(Me-amd)3 (Z = Me-amd, N,N'-dimethylacetamidinato)", "ωB97M-V": 473.9, "PBE0-D3(BJ)": 440.0, "r²SCAN-D4": 429.7, "ωB97M(2)": 464.8}], "agreement": {"margin": 4.0, "all methods": {"on_each_member's_sign": {"agree": 3, "disagree": 0}, "on_each_pair's_order": {"agree": 3, "disagree": 0}}, "PBE0-D3(BJ) against ωB97M-V": {"on_each_member's_sign": {"agree": 3, "disagree": 0}, "on_each_pair's_order": {"agree": 3, "disagree": 0}, "mean_difference": -27.3, "mean_absolute_difference_as_percent_of_the_mean_size": 5.5, "mean_absolute_difference_in_changes_between_members_as_percent_of_their_mean_size": 24.0}, "r²SCAN-D4 against ωB97M-V": {"on_each_member's_sign": {"agree": 3, "disagree": 0}, "on_each_pair's_order": {"agree": 3, "disagree": 0}, "mean_difference": -36.1, "mean_absolute_difference_as_percent_of_the_mean_size": 7.2, "mean_absolute_difference_in_changes_between_members_as_percent_of_their_mean_size": 25.9}, "ωB97M(2) against ωB97M-V": {"on_each_member's_sign": {"agree": 3, "disagree": 0}, "on_each_pair's_order": {"agree": 3, "disagree": 0}, "mean_difference": -3.27, "mean_absolute_difference_as_percent_of_the_mean_size": 0.7, "mean_absolute_difference_in_changes_between_members_as_percent_of_their_mean_size": 18.7}, "CCSD(T) against ωB97M-V": {"on_each_member's_sign": {"agree": 2, "disagree": 0}, "on_each_pair's_order": {"agree": 1, "disagree": 0}, "mean_difference": -3.2, "mean_absolute_difference_as_percent_of_the_mean_size": 0.6, "mean_absolute_difference_in_changes_between_members_as_percent_of_their_mean_size": 9.0}}}]}